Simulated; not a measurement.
{"formula": "C17H12F4O", "space_group": "P-1", "property": "orbital make-up of the electronic states", "method": {"name": "r²SCAN+rVV10, with Löwdin's projections of the states", "program": "our DFT code", "known_error": "In our tests on 61 crystals, our DFT code and VASP agreed within 0.05 eV on a centre and 1 point on a share nine times in ten, but another choice of orbitals often changes a share by 10 to 60% of itself, and typically moves a centre by 0.1 eV, or by 0.3 for an early metal's d and 0.7 for a metal's p."}, "notes": ["Our DFT code projects the states on free atoms' orbitals, made orthogonal by Löwdin's method, and our own script averages over energy, so counts and shares are approximate.", "A shell's centre is the mean energy of the middle 80% of its filled states, over all its element's atoms, and its marks are the means around their 10% and 90% points. Its count includes its share of the bonds, so a formally empty shell has one too.", "Energies are from the valence-band top, and states are counted down to −12 eV. A shell may have gaps between its marks, so its centre is a mean and needn't be a level. Weight in a distant band can pull a mark far out, and the centre too.", "The shares of the highest filled and the lowest empty state are means over any states that are degenerate with them. Those within 0.3 eV can differ, since a flatter band nearby can outweigh that state.", "The rest of the states lies in shells that aren't named, such as most elements' outer s, or in no orbital, as between the atoms.", "The remaining notes are on the crystal's structure and ground state.", "In a crystal of molecules, the gap in r²SCAN+rVV10 was typically 35 to 45% narrower than by G₀W₀ in our tests."], "caution": "Some of these results are doubtful; see the notes after them.", "structure": {"cell": {"a": 7.546, "b": 8.445, "c": 11.033, "alpha": 98.39, "beta": 109.24, "gamma": 91.38}, "sites": [["C", "2i", 0.0512, 0.2751, 0.0632], ["C", "2i", 0.0994, 0.1127, 0.6522], ["C", "2i", 0.1119, 0.3183, 0.9653], ["C", "2i", 0.1154, 0.3608, 0.1881], ["C", "2i", 0.1312, 0.265, 0.601], ["C", "2i", 0.1621, 0.134, 0.7985], ["C", "2i", 0.2404, 0.4523, -0.0012], ["C", "2i", 0.245, 0.495, 0.2227], ["C", "2i", 0.3035, 0.5385, 0.1232], ["C", "2i", 0.3102, 0.5839, 0.3489], ["C", "2i", 0.3597, 0.7149, 0.6795], ["C", "2i", 0.3637, 0.0324, 0.259], ["C", "2i", 0.3677, 0.6611, 0.4576], ["C", "2i", 0.4244, 0.8045, 0.8036], ["C", "2i", 0.4266, 0.1219, 0.3831], ["C", "2i", 0.4334, 0.7512, 0.5844], ["C", "2i", 0.4383, 0.0691, 0.1656], ["H", "2i", 0.0498, 0.9307, 0.3868], ["H", "2i", 0.0571, 0.362, 0.6346], ["H", "2i", 0.0794, 0.2457, 0.4948], ["H", "2i", 0.1507, 0.0204, 0.8326], ["H", "2i", 0.1767, 0.016, 0.6208], ["H", "2i", 0.2811, 0.304, 0.634], ["H", "2i", 0.2528, 0.6164, 0.655], ["H", "2i", 0.2564, 0.9342, 0.2347], ["H", "2i", 0.3068, 0.1874, 0.8428], ["H", "2i", 0.3687, 0.0954, 0.4563], ["H", "2i", 0.3672, 0.7753, 0.8764], ["H", "2i", 0.3884, -0.001, 0.0687], ["O", "2i", 0.0382, 0.2411, 0.8419], ["F", "2i", 0.0497, 0.3141, 0.2767], ["F", "2i", 0.0756, 0.8502, 0.9655], ["F", "2i", 0.2953, 0.5028, 0.9063], ["F", "2i", 0.4179, 0.6709, 0.1476]], "relaxed_in": "r²SCAN+rVV10", "starting_structure": "a measured one from the Crystallography Open Database"}, "values": {"filled_shells": {"C 2p": {"electrons_per_atom": 2.7, "centre_eV": -5.18, "lower_mark_eV": -9.9, "upper_mark_eV": -1.3}, "H 1s": {"electrons_per_atom": 0.7, "centre_eV": -5.38, "lower_mark_eV": -10.0, "upper_mark_eV": -2.8}, "O 2p": {"electrons_per_atom": 4.3, "centre_eV": -4.56, "lower_mark_eV": -8.9, "upper_mark_eV": -1.6}, "F 2p": {"electrons_per_atom": 5.2, "centre_eV": -6.77, "lower_mark_eV": -10.0, "upper_mark_eV": -4.1}}, "shares_within_0.3_eV_of_the_valence_band_top_percent": {"C 2p": 91, "O 2p": 4, "F 2p": 3, "the rest": 1}, "shares_within_0.3_eV_of_the_conduction_band_bottom_percent": {"C 2p": 93, "F 2p": 2, "O 2p": 1, "the rest": 4}, "shares_of_the_highest_filled_state_percent": {"C 2p": 92, "F 2p": 4, "O 2p": 3, "the rest": 1}, "shares_of_the_lowest_empty_state_percent": {"C 2p": 94, "F 2p": 2, "the rest": 4}}, "ground_state": {"method": "r²SCAN+rVV10", "program": "our DFT code", "energy_above_hull_meV_per_atom": 318, "magnetic_order": "none"}, "notes_on_the_results": {"notes": ["What a shell has below the lowest energy that is counted, as in the 2s bands of N, O and F, is left out, so its count can be short. That limit may run through a band here, so the marks and centres of F 2p may depend on it.", "The remaining notes are on the crystal's structure and ground state.", "Its volume ends 6% smaller than in the measured structure from which it began. The calculation leaves out thermal and zero-point expansion."]}, "run_times": {"this_property": ["Our DFT code, r²SCAN+rVV10 single point with density of states (68 atoms, 36 k-points, 336-point k-mesh for the density of states): 3.9 min on 16 vCPUs (Intel Xeon)."]}}